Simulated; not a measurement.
{"material": "amorphous Lu₂Ti₂O₇ on GaN", "family": "amorphous insulators on GaN and silicon carbide", "design": {"channel": "GaN", "host": "Lu", "guest": "Ti", "share": 0.5, "nitrogen": 0}, "what": "one periodic stack of amorphous Lu₂Ti₂O₇ and GaN(0001), with two interfaces", "formula": "Ga120Lu20Ti20H18N120O79", "method": "Quenched from the melt with the learned potential PET-MAD, and partly relaxed in r²SCAN with the channel's inner planes held. The barriers use this stack's line-up, HSE06 edges for the channel, and dielectric-dependent PBE0 edges for the vibrating glass. The channel is two mirrored halves, whose backs are capped with hydrogen and face each other across a gap.", "check_against_measurements": {"summary": "Barriers for holes were compared with 18 photoemission values from three groups, mostly of simple oxides on GaN. A change of insulator within one group's values was 0.63 eV off, against 1.03 eV for predicting no change, but among the metal oxides alone it was hardly better than predicting no change. Barriers for electrons failed the same check (1.6 eV off, no better than no change), and oxynitrides, the interface's own dipole and the other properties are unchecked.", "properties": {"barrier for holes": {"bar": "missed, with an error in a change of 0.63 eV, where 0.5 was allowed and predicting no change gives 1.03", "least_change_taken_as_resolved": "0.65 eV"}}, "failed": {"barrier for electrons": "an error in a change of 1.63 eV, against a bar of 0.50 and 1.60 for predicting no change"}}, "known_limit": "Against 12 measured cases on GaN and SiC, ten of this method's conduction edges were within about 0.8 eV, as often high as low. MgO's was about 3 eV too low, and that of an oxide of Al and Ti 1.5 eV too high. So a change in the barrier for electrons between insulators was no better than predicting none.", "caveats": ["By our own rule, a cell is partly crystallised if its cations' strongest Bragg peak is over half a perfect crystal's. Glassy ones have 0.15 to 0.4 of it, and some lie between.", "The hybrid's gaps of these glasses can miss those of real films by about 2 eV either way. Silica's is 9.9 eV against a measured 8.9 (Afanas'ev and Stesmans, 2000), and MgO's barriers on GaN are 2.3 eV for holes and 0.1 for electrons, against a measured 1.2 and 2.8 (Supardan and colleagues, 2019)."], "against_photoemission": "This very pair wasn't compared. In the check's TiO₂ on GaN, the insulator's conduction edge over the channel's valence edge is 0.53 eV above one group's measured value, and the barrier for holes is 0.34 eV above one group's measured value. This design may miss by another amount.", "quench_ps": 13.8, "partly_crystallised": false, "strongest_bragg_peak_of_the_cations": 0.237, "barriers_ev": {"electrons": 0.648, "holes": 1.341}, "r2scan_gap_at_one_k_point_ev": 2.176, "largest_force_left_ev_angstrom": 0.089, "structure_from_learned_potential": {"lattice_angstrom": [[9.567, 5.524, 0.0], [-9.567, 5.524, 0.0], [0.0, 0.0, 46.647]], "sites_fractional": [["Ga", 0.9986, 0.505, 0.6023], ["Ga", 0.1704, 0.8389, 0.6005], ["Ga", 0.0033, 0.0064, 0.6018], ["Ga", 0.1666, 0.3385, 0.6004], ["Ga", 0.3321, 0.6734, 0.5996], ["Ga", 0.3339, 0.1738, 0.6019], ["Ga", 0.5023, 0.509, 0.6004], ["Ga", 0.6672, 0.8391, 0.6009], ["Ga", 0.5001, 0.0023, 0.6002], ["Ga", 0.6645, 0.3334, 0.6014], ["Ga", 0.8293, 0.669, 0.5999], ["Ga", 0.8308, 0.1704, 0.6036], ["N", 0.1639, 0.6694, 0.5868], ["N", 0.3348, 0.0077, 0.5878], ["N", 0.1682, 0.1727, 0.5871], ["N", 0.3331, 0.5054, 0.5877], ["N", 0.5011, 0.837, 0.5867], ["N", 0.5002, 0.3397, 0.5877], ["N", 0.6669, 0.6732, 0.5864], ["N", 0.836, 0.0065, 0.5887], ["N", 0.6661, 0.1682, 0.5873], ["N", 0.8306, 0.5014, 0.5879], ["N", 0.0009, 0.8373, 0.5884], ["N", 0.9983, 0.3372, 0.5886], ["Ga", 0.1657, 0.6665, 0.5454], ["Ga", 0.3337, 0.0014, 0.5458], ["Ga", 0.1671, 0.1674, 0.5457], ["Ga", 0.3333, 0.5004, 0.5456], ["Ga", 0.5005, 0.8338, 0.5453], ["Ga", 0.5, 0.3339, 0.546], ["Ga", 0.6666, 0.6675, 0.5452], ["Ga", 0.834, 0.0015, 0.5464], ["Ga", 0.6671, 0.1669, 0.5458], ["Ga", 0.833, 0.4997, 0.546], ["Ga", 0.0003, 0.8342, 0.546], ["Ga", 0.9992, 0.3335, 0.5464], ["N", 0.0, 0.5, 0.5321], ["N", 0.1667, 0.8333, 0.5321], ["N", 0.0, 0.0, 0.5321], ["N", 0.1667, 0.3333, 0.5321], ["N", 0.3333, 0.6667, 0.5321], ["N", 0.3333, 0.1667, 0.5321], ["N", 0.5, 0.5, 0.5321], ["N", 0.6667, 0.8333, 0.5321], ["N", 0.5, 0.0, 0.5321], ["N", 0.6667, 0.3333, 0.5321], ["N", 0.8333, 0.6667, 0.5321], ["N", 0.8333, 0.1667, 0.5321], ["Ga", 0.0, 0.5, 0.4901], ["Ga", 0.1667, 0.8333, 0.4901], ["Ga", 0.0, 0.0, 0.4901], ["Ga", 0.1667, 0.3333, 0.4901], ["Ga", 0.3333, 0.6667, 0.4901], ["Ga", 0.3333, 0.1667, 0.4901], ["Ga", 0.5, 0.5, 0.4901], ["Ga", 0.6667, 0.8333, 0.4901], ["Ga", 0.5, 0.0, 0.4901], ["Ga", 0.6667, 0.3333, 0.4901], ["Ga", 0.8333, 0.6667, 0.4901], ["Ga", 0.8333, 0.1667, 0.4901], ["N", 0.1667, 0.6667, 0.4764], ["N", 0.3333, 1.0, 0.4764], ["N", 0.1667, 0.1667, 0.4764], ["N", 0.3333, 0.5, 0.4764], ["N", 0.5, 0.8333, 0.4764], ["N", 0.5, 0.3333, 0.4764], ["N", 0.6667, 0.6667, 0.4764], ["N", 0.8333, 1.0, 0.4764], ["N", 0.6667, 0.1667, 0.4764], ["N", 0.8333, 0.5, 0.4764], ["N", 0.0, 0.8333, 0.4764], ["N", 1.0, 0.3333, 0.4764], ["Ga", 0.1667, 0.6667, 0.4345], ["Ga", 0.3333, 1.0, 0.4345], ["Ga", 0.1667, 0.1667, 0.4345], ["Ga", 0.3333, 0.5, 0.4345], ["Ga", 0.5, 0.8333, 0.4345], ["Ga", 0.5, 0.3333, 0.4345], ["Ga", 0.6667, 0.6667, 0.4345], ["Ga", 0.8333, 1.0, 0.4345], ["Ga", 0.6667, 0.1667, 0.4345], ["Ga", 0.8333, 0.5, 0.4345], ["Ga", 0.0, 0.8333, 0.4345], ["Ga", 1.0, 0.3333, 0.4345], ["N", 0.0, 0.5, 0.4207], ["N", 0.1667, 0.8333, 0.4207], ["N", 0.0, 0.0, 0.4207], ["N", 0.1667, 0.3333, 0.4207], ["N", 0.3333, 0.6667, 0.4207], ["N", 0.3333, 0.1667, 0.4207], ["N", 0.5, 0.5, 0.4207], ["N", 0.6667, 0.8333, 0.4207], ["N", 0.5, 0.0, 0.4207], ["N", 0.6667, 0.3333, 0.4207], ["N", 0.8333, 0.6667, 0.4207], ["N", 0.8333, 0.1667, 0.4207], ["Ga", 0.0, 0.5, 0.3788], ["Ga", 0.1667, 0.8333, 0.3788], ["Ga", 0.0, 0.0, 0.3788], ["Ga", 0.1667, 0.3333, 0.3788], ["Ga", 0.3333, 0.6667, 0.3788], ["Ga", 0.3333, 0.1667, 0.3788], ["Ga", 0.5, 0.5, 0.3788], ["Ga", 0.6667, 0.8333, 0.3788], ["Ga", 0.5, 0.0, 0.3788], ["Ga", 0.6667, 0.3333, 0.3788], ["Ga", 0.8333, 0.6667, 0.3788], ["Ga", 0.8333, 0.1667, 0.3788], ["N", 0.1667, 0.6667, 0.3651], ["N", 0.3333, 1.0, 0.3651], ["N", 0.1667, 0.1667, 0.3651], ["N", 0.3333, 0.5, 0.3651], ["N", 0.5, 0.8333, 0.3651], ["N", 0.5, 0.3333, 0.3651], ["N", 0.6667, 0.6667, 0.3651], ["N", 0.8333, 1.0, 0.3651], ["N", 0.6667, 0.1667, 0.3651], ["N", 0.8333, 0.5, 0.3651], ["N", 0.0, 0.8333, 0.3651], ["N", 1.0, 0.3333, 0.3651], ["H", 0.3333, 1.0, 0.3432], ["H", 0.1667, 0.1667, 0.3432], ["H", 0.3333, 0.5, 0.3432], ["H", 0.5, 0.8333, 0.3432], ["H", 0.6667, 0.6667, 0.3432], ["H", 0.6667, 0.1667, 0.3432], ["H", 0.8333, 0.5, 0.3432], ["H", 0.0, 0.8333, 0.3432], ["H", 1.0, 0.3333, 0.3432], ["Ga", 0.9993, 0.4991, 0.9986], ["Ga", 0.1644, 0.8344, 0.9973], ["Ga", 0.9955, 0.9984, 0.0015], ["Ga", 0.1655, 0.3324, 0.0014], ["Ga", 0.3318, 0.6663, 0.0071], ["Ga", 0.3364, 0.1689, 0.9987], ["Ga", 0.4957, 0.4985, 0.9994], ["Ga", 0.6676, 0.8342, 0.9996], ["Ga", 0.5012, 0.0007, 0.9975], ["Ga", 0.6663, 0.3326, 0.9987], ["Ga", 0.8335, 0.6657, 0.9992], ["Ga", 0.8349, 0.169, 0.0002], ["N", 0.1652, 0.6686, 0.0131], ["N", 0.3323, 0.9989, 0.0125], ["N", 0.167, 0.1649, 0.0136], ["N", 0.3327, 0.5003, 0.0151], ["N", 0.5002, 0.8335, 0.0133], ["N", 0.4998, 0.334, 0.0137], ["N", 0.6648, 0.6662, 0.0128], ["N", 0.8309, 0.0007, 0.0147], ["N", 0.6673, 0.1669, 0.0132], ["N", 0.8334, 0.4983, 0.0134], ["N", 0.9983, 0.8324, 0.0138], ["N", 0.0003, 0.3353, 0.0142], ["Ga", 0.1643, 0.6671, 0.0559], ["Ga", 0.3331, 0.9998, 0.0545], ["Ga", 0.1673, 0.166, 0.0555], ["Ga", 0.3338, 0.4987, 0.0568], ["Ga", 0.5021, 0.8358, 0.056], ["Ga", 0.5002, 0.333, 0.0552], ["Ga", 0.6668, 0.6666, 0.055], ["Ga", 0.8333, 0.0005, 0.056], ["Ga", 0.6668, 0.1671, 0.055], ["Ga", 0.8329, 0.4993, 0.0551], ["Ga", 0.9998, 0.8328, 0.0553], ["Ga", 0.9996, 0.3337, 0.0556], ["N", 0.0, 0.5, 0.0694], ["N", 0.1667, 0.8333, 0.0694], ["N", 0.0, 0.0, 0.0694], ["N", 0.1667, 0.3333, 0.0694], ["N", 0.3333, 0.6667, 0.0694], ["N", 0.3333, 0.1667, 0.0694], ["N", 0.5, 0.5, 0.0694], ["N", 0.6667, 0.8333, 0.0694], ["N", 0.5, 0.0, 0.0694], ["N", 0.6667, 0.3333, 0.0694], ["N", 0.8333, 0.6667, 0.0694], ["N", 0.8333, 0.1667, 0.0694], ["Ga", 0.0, 0.5, 0.1114], ["Ga", 0.1667, 0.8333, 0.1114], ["Ga", 0.0, 0.0, 0.1114], ["Ga", 0.1667, 0.3333, 0.1114], ["Ga", 0.3333, 0.6667, 0.1114], ["Ga", 0.3333, 0.1667, 0.1114], ["Ga", 0.5, 0.5, 0.1114], ["Ga", 0.6667, 0.8333, 0.1114], ["Ga", 0.5, 0.0, 0.1114], ["Ga", 0.6667, 0.3333, 0.1114], ["Ga", 0.8333, 0.6667, 0.1114], ["Ga", 0.8333, 0.1667, 0.1114], ["N", 0.1667, 0.6667, 0.1251], ["N", 0.3333, 1.0, 0.1251], ["N", 0.1667, 0.1667, 0.1251], ["N", 0.3333, 0.5, 0.1251], ["N", 0.5, 0.8333, 0.1251], ["N", 0.5, 0.3333, 0.1251], ["N", 0.6667, 0.6667, 0.1251], ["N", 0.8333, 1.0, 0.1251], ["N", 0.6667, 0.1667, 0.1251], ["N", 0.8333, 0.5, 0.1251], ["N", 0.0, 0.8333, 0.1251], ["N", 1.0, 0.3333, 0.1251], ["Ga", 0.1667, 0.6667, 0.167], ["Ga", 0.3333, 1.0, 0.167], ["Ga", 0.1667, 0.1667, 0.167], ["Ga", 0.3333, 0.5, 0.167], ["Ga", 0.5, 0.8333, 0.167], ["Ga", 0.5, 0.3333, 0.167], ["Ga", 0.6667, 0.6667, 0.167], ["Ga", 0.8333, 1.0, 0.167], ["Ga", 0.6667, 0.1667, 0.167], ["Ga", 0.8333, 0.5, 0.167], ["Ga", 0.0, 0.8333, 0.167], ["Ga", 1.0, 0.3333, 0.167], ["N", 0.0, 0.5, 0.1808], ["N", 0.1667, 0.8333, 0.1808], ["N", 0.0, 0.0, 0.1808], ["N", 0.1667, 0.3333, 0.1808], ["N", 0.3333, 0.6667, 0.1808], ["N", 0.3333, 0.1667, 0.1808], ["N", 0.5, 0.5, 0.1808], ["N", 0.6667, 0.8333, 0.1808], ["N", 0.5, 0.0, 0.1808], ["N", 0.6667, 0.3333, 0.1808], ["N", 0.8333, 0.6667, 0.1808], ["N", 0.8333, 0.1667, 0.1808], ["Ga", 0.0, 0.5, 0.2227], ["Ga", 0.1667, 0.8333, 0.2227], ["Ga", 0.0, 0.0, 0.2227], ["Ga", 0.1667, 0.3333, 0.2227], ["Ga", 0.3333, 0.6667, 0.2227], ["Ga", 0.3333, 0.1667, 0.2227], ["Ga", 0.5, 0.5, 0.2227], ["Ga", 0.6667, 0.8333, 0.2227], ["Ga", 0.5, 0.0, 0.2227], ["Ga", 0.6667, 0.3333, 0.2227], ["Ga", 0.8333, 0.6667, 0.2227], ["Ga", 0.8333, 0.1667, 0.2227], ["N", 0.1667, 0.6667, 0.2364], ["N", 0.3333, 1.0, 0.2364], ["N", 0.1667, 0.1667, 0.2364], ["N", 0.3333, 0.5, 0.2364], ["N", 0.5, 0.8333, 0.2364], ["N", 0.5, 0.3333, 0.2364], ["N", 0.6667, 0.6667, 0.2364], ["N", 0.8333, 1.0, 0.2364], ["N", 0.6667, 0.1667, 0.2364], ["N", 0.8333, 0.5, 0.2364], ["N", 0.0, 0.8333, 0.2364], ["N", 1.0, 0.3333, 0.2364], ["H", 0.3333, 1.0, 0.2583], ["H", 0.1667, 0.1667, 0.2583], ["H", 0.3333, 0.5, 0.2583], ["H", 0.5, 0.8333, 0.2583], ["H", 0.6667, 0.6667, 0.2583], ["H", 0.6667, 0.1667, 0.2583], ["H", 0.8333, 0.5, 0.2583], ["H", 0.0, 0.8333, 0.2583], ["H", 1.0, 0.3333, 0.2583], ["O", 0.49, 0.981, 0.6399], ["O", 0.5159, 0.5363, 0.6401], ["O", 0.2716, 0.0632, 0.796], ["Lu", 0.9835, 0.3449, 0.6686], ["O", 0.7368, 0.9119, 0.8552], ["Ti", 0.4024, 0.0361, 0.8264], ["O", 0.8259, 0.644, 0.9604], ["O", 0.1671, 0.1987, 0.9181], ["Lu", 0.5019, 0.1466, 0.9341], ["O", 0.1657, 0.053, 0.7042], ["O", 0.4729, 0.4868, 0.9604], ["O", 0.2831, 0.8476, 0.741], ["Lu", 0.9802, 0.6473, 0.9318], ["O", 0.6892, 0.57, 0.8031], ["Lu", 0.5069, 0.3662, 0.6641], ["O", 0.5588, 0.811, 0.803], ["Lu", 0.2806, 0.2686, 0.73], ["O", 0.8666, 0.1739, 0.9607], ["Ti", 0.5193, 0.7233, 0.7234], ["O", 0.1228, 0.2906, 0.7496], ["Ti", 0.7621, 0.4048, 0.7146], ["O", 0.1758, 0.7823, 0.6924], ["O", 0.9554, 0.4584, 0.9022], ["O", 0.8157, 0.1871, 0.6424], ["O", 0.7738, 0.3911, 0.8486], ["O", 0.0124, 0.5046, 0.9594], ["O", 0.5633, 0.0349, 0.8414], ["Lu", 0.576, 0.3809, 0.8635], ["O", 0.6393, 0.2675, 0.8963], ["O", 0.5104, 0.005, 0.9594], ["O", 0.2636, 0.4717, 0.9132], ["O", 0.5959, 0.8844, 0.7427], ["O", 0.6755, 0.8385, 0.6405], ["O", 0.8154, 0.2835, 0.6988], ["Ti", 0.7029, 0.7241, 0.6621], ["Lu", 0.7426, 0.8844, 0.7757], ["Lu", 0.2136, 0.6532, 0.8388], ["O", 0.9893, 0.6218, 0.8036], ["O", 0.8059, 0.0806, 0.7959], ["O", 0.2175, 0.6052, 0.7916], ["Lu", 0.99, 0.6834, 0.6636], ["O", 0.6873, 0.8661, 0.9604], ["Ti", 0.8733, 0.0775, 0.8754], ["O", 0.838, 0.826, 0.6872], ["O", 0.9481, 0.7921, 0.8456], ["O", 0.4184, 0.014, 0.6885], ["Lu", 0.3509, 0.5524, 0.6681], ["Ti", 0.5671, 0.8662, 0.8395], ["O", 0.3393, 0.1737, 0.9585], ["Lu", 0.6364, 0.1589, 0.6685], ["Ti", 0.4291, 0.1762, 0.7775], ["Ti", 0.9879, 0.2003, 0.7761], ["O", 0.9142, 0.8427, 0.793], ["O", 0.5208, 0.2357, 0.8198], ["Lu", 0.7355, 0.2183, 0.8161], ["Lu", 0.1511, 0.0139, 0.9374], ["O", 0.9356, 0.3419, 0.7854], ["O", 0.5098, 0.0672, 0.7832], ["Lu", 0.6431, 0.4917, 0.9378], ["Ti", 0.1677, 0.1921, 0.6608], ["O", 0.8444, 0.558, 0.6949], ["Lu", 0.9568, 0.0093, 0.7091], ["Ti", 0.0461, 0.5306, 0.7777], ["O", 0.0333, 0.8484, 0.9039], ["Ti", 0.1895, 0.896, 0.8828], ["Ti", 0.3078, 0.3559, 0.9335], ["Ti", 0.8726, 0.6863, 0.8132], ["O", 0.3318, 0.2042, 0.6415], ["O", 0.591, 0.3064, 0.6984], ["O", 0.8479, 0.2046, 0.8529], ["O", 0.7243, 0.4429, 0.7526], ["O", 0.1081, 0.2022, 0.8059], ["O", 0.5562, 0.6375, 0.6908], ["O", 0.2512, 0.0102, 0.8493], ["O", 0.3154, 0.0119, 0.908], ["O", 0.6484, 0.3278, 0.9593], ["O", 0.1712, 0.3475, 0.6412], ["Lu", 0.0809, 0.9967, 0.8217], ["O", 0.4438, 0.3596, 0.7657], ["O", 0.1814, 0.3507, 0.963], ["O", 0.3649, 0.1271, 0.7401], ["O", 0.3321, 0.6925, 0.639], ["O", 0.1619, 0.5179, 0.6914], ["O", 0.6276, 0.6652, 0.7492], ["O", 0.1834, 0.4501, 0.8506], ["O", 0.1887, 0.8356, 0.6401], ["O", 0.0527, 0.5683, 0.7398], ["O", 0.0347, 0.1922, 0.6862], ["O", 0.1808, 0.7358, 0.8763], ["Ti", 0.8304, 0.0055, 0.9432], ["O", 0.3509, 0.6385, 0.7409], ["Lu", 0.3994, 0.5273, 0.8768], ["Ti", 0.1715, 0.2885, 0.8422], ["O", 0.6133, 0.5928, 0.8643], ["O", 0.0464, 0.0434, 0.6404], ["O", 0.3458, 0.3373, 0.8504], ["O", 0.9741, 0.9942, 0.9614], ["O", 0.9181, 0.0365, 0.7516], ["Ti", 0.2843, 0.972, 0.7144], ["Lu", 0.809, 0.7546, 0.8821], ["Lu", 0.034, 0.3581, 0.9332], ["O", 0.4651, 0.397, 0.9062], ["O", 0.3277, 0.349, 0.6879], ["O", 0.1344, 0.8271, 0.9587], ["O", 0.9936, 0.5167, 0.6417], ["O", 0.4219, 0.7182, 0.8568], ["O", 0.3297, 0.8519, 0.8163], ["Lu", 0.4032, 0.8246, 0.7745], ["O", 0.8352, 0.9387, 0.906], ["O", 0.0435, 0.1118, 0.859], ["Ti", 0.6205, 0.5136, 0.767], ["O", 0.4015, 0.7551, 0.6922], ["Ti", 0.3412, 0.844, 0.6612], ["Ti", 0.8157, 0.3219, 0.8822], ["Ti", 0.2139, 0.66, 0.717], ["O", 0.7916, 0.5865, 0.9047], ["O", 0.8662, 0.1842, 0.9053], ["O", 0.8168, 0.6729, 0.6396], ["O", 0.6317, 0.3045, 0.6401]]}, "structure_after_r2scan": {"lattice_angstrom": [[9.567, 5.524, 0.0], [-9.567, 5.524, 0.0], [0.0, 0.0, 46.647]], "sites_fractional": [["Ga", 1.0, 0.5022, 0.6026], ["Ga", 0.172, 0.8371, 0.6011], ["Ga", 0.0052, 0.0045, 0.6017], ["Ga", 0.1677, 0.337, 0.5997], ["Ga", 0.3338, 0.6709, 0.6001], ["Ga", 0.3359, 0.1723, 0.6016], ["Ga", 0.5027, 0.5063, 0.6], ["Ga", 0.6687, 0.8364, 0.6019], ["Ga", 0.5008, 0.9997, 0.6002], ["Ga", 0.6656, 0.3309, 0.6014], ["Ga", 0.8309, 0.6673, 0.6009], ["Ga", 0.8312, 0.1673, 0.6034], ["N", 0.1658, 0.6678, 0.5873], ["N", 0.3356, 0.0053, 0.5879], ["N", 0.1699, 0.1715, 0.5869], ["N", 0.334, 0.504, 0.5874], ["N", 0.5027, 0.8345, 0.5871], ["N", 0.502, 0.3378, 0.5875], ["N", 0.6693, 0.6717, 0.5869], ["N", 0.8368, 0.0036, 0.5888], ["N", 0.6668, 0.1659, 0.5873], ["N", 0.8324, 0.5003, 0.5884], ["N", 0.0023, 0.8348, 0.5887], ["N", 0.9987, 0.3348, 0.5885], ["Ga", 0.166, 0.6664, 0.5458], ["Ga", 0.3337, 0.001, 0.5459], ["Ga", 0.1673, 0.1672, 0.5456], ["Ga", 0.3334, 0.5005, 0.5455], ["Ga", 0.5009, 0.8335, 0.5455], ["Ga", 0.5003, 0.3337, 0.5459], ["Ga", 0.6673, 0.6677, 0.5455], ["Ga", 0.8339, 0.0009, 0.5466], ["Ga", 0.6671, 0.1667, 0.5458], ["Ga", 0.8332, 0.4998, 0.5463], ["Ga", 0.0004, 0.8336, 0.5463], ["Ga", 0.9991, 0.3333, 0.5463], ["N", 0.0, 0.5, 0.5321], ["N", 0.1667, 0.8333, 0.5321], ["N", 0.0, 0.0, 0.5321], ["N", 0.1667, 0.3333, 0.5321], ["N", 0.3333, 0.6667, 0.5321], ["N", 0.3333, 0.1667, 0.5321], ["N", 0.5, 0.5, 0.5321], ["N", 0.6667, 0.8333, 0.5321], ["N", 0.5, 0.0, 0.5321], ["N", 0.6667, 0.3333, 0.5321], ["N", 0.8333, 0.6667, 0.5321], ["N", 0.8333, 0.1667, 0.5321], ["Ga", 0.0, 0.5, 0.4901], ["Ga", 0.1667, 0.8333, 0.4901], ["Ga", 0.0, 0.0, 0.4901], ["Ga", 0.1667, 0.3333, 0.4901], ["Ga", 0.3333, 0.6667, 0.4901], ["Ga", 0.3333, 0.1667, 0.4901], ["Ga", 0.5, 0.5, 0.4901], ["Ga", 0.6667, 0.8333, 0.4901], ["Ga", 0.5, 0.0, 0.4901], ["Ga", 0.6667, 0.3333, 0.4901], ["Ga", 0.8333, 0.6667, 0.4901], ["Ga", 0.8333, 0.1667, 0.4901], ["N", 0.1667, 0.6667, 0.4764], ["N", 0.3333, 1.0, 0.4764], ["N", 0.1667, 0.1667, 0.4764], ["N", 0.3333, 0.5, 0.4764], ["N", 0.5, 0.8333, 0.4764], ["N", 0.5, 0.3333, 0.4764], ["N", 0.6667, 0.6667, 0.4764], ["N", 0.8333, 1.0, 0.4764], ["N", 0.6667, 0.1667, 0.4764], ["N", 0.8333, 0.5, 0.4764], ["N", 0.0, 0.8333, 0.4764], ["N", 1.0, 0.3333, 0.4764], ["Ga", 0.1667, 0.6667, 0.4345], ["Ga", 0.3333, 1.0, 0.4345], ["Ga", 0.1667, 0.1667, 0.4345], ["Ga", 0.3333, 0.5, 0.4345], ["Ga", 0.5, 0.8333, 0.4345], ["Ga", 0.5, 0.3333, 0.4345], ["Ga", 0.6667, 0.6667, 0.4345], ["Ga", 0.8333, 1.0, 0.4345], ["Ga", 0.6667, 0.1667, 0.4345], ["Ga", 0.8333, 0.5, 0.4345], ["Ga", 0.0, 0.8333, 0.4345], ["Ga", 1.0, 0.3333, 0.4345], ["N", 0.0, 0.5, 0.4207], ["N", 0.1667, 0.8333, 0.4207], ["N", 0.0, 0.0, 0.4207], ["N", 0.1667, 0.3333, 0.4207], ["N", 0.3333, 0.6667, 0.4207], ["N", 0.3333, 0.1667, 0.4207], ["N", 0.5, 0.5, 0.4207], ["N", 0.6667, 0.8333, 0.4207], ["N", 0.5, 0.0, 0.4207], ["N", 0.6667, 0.3333, 0.4207], ["N", 0.8333, 0.6667, 0.4207], ["N", 0.8333, 0.1667, 0.4207], ["Ga", 0.0, 0.5, 0.3788], ["Ga", 0.1667, 0.8333, 0.3788], ["Ga", 0.0, 0.0, 0.3788], ["Ga", 0.1667, 0.3333, 0.3788], ["Ga", 0.3333, 0.6667, 0.3788], ["Ga", 0.3333, 0.1667, 0.3788], ["Ga", 0.5, 0.5, 0.3788], ["Ga", 0.6667, 0.8333, 0.3788], ["Ga", 0.5, 0.0, 0.3788], ["Ga", 0.6667, 0.3333, 0.3788], ["Ga", 0.8333, 0.6667, 0.3788], ["Ga", 0.8333, 0.1667, 0.3788], ["N", 0.1667, 0.6667, 0.3651], ["N", 0.3333, 1.0, 0.3651], ["N", 0.1667, 0.1667, 0.3651], ["N", 0.3333, 0.5, 0.3651], ["N", 0.5, 0.8333, 0.3651], ["N", 0.5, 0.3333, 0.3651], ["N", 0.6667, 0.6667, 0.3651], ["N", 0.8333, 1.0, 0.3651], ["N", 0.6667, 0.1667, 0.3651], ["N", 0.8333, 0.5, 0.3651], ["N", 0.0, 0.8333, 0.3651], ["N", 1.0, 0.3333, 0.3651], ["H", 0.3333, 1.0, 0.3432], ["H", 0.1667, 0.1667, 0.3432], ["H", 0.3333, 0.5, 0.3432], ["H", 0.5, 0.8333, 0.3432], ["H", 0.6667, 0.6667, 0.3432], ["H", 0.6667, 0.1667, 0.3432], ["H", 0.8333, 0.5, 0.3432], ["H", 0.0, 0.8333, 0.3432], ["H", 1.0, 0.3333, 0.3432], ["Ga", 0.9993, 0.495, 0.9985], ["Ga", 0.1632, 0.8313, 0.9975], ["Ga", 0.9951, 0.9957, 0.002], ["Ga", 0.1657, 0.3304, 0.0023], ["Ga", 0.3319, 0.6647, 0.0068], ["Ga", 0.3336, 0.1651, 0.9988], ["Ga", 0.4957, 0.4962, 0.9997], ["Ga", 0.6672, 0.8326, 0.9998], ["Ga", 0.4999, 0.9982, 0.998], ["Ga", 0.6651, 0.3293, 0.9991], ["Ga", 0.8339, 0.6629, 0.9991], ["Ga", 0.8352, 0.1658, 0.0003], ["N", 0.1645, 0.6655, 0.0131], ["N", 0.3312, 0.9966, 0.0126], ["N", 0.1661, 0.1622, 0.0139], ["N", 0.3334, 0.4993, 0.0152], ["N", 0.5002, 0.8318, 0.0135], ["N", 0.4983, 0.3308, 0.0137], ["N", 0.6653, 0.6643, 0.0127], ["N", 0.8306, 0.9981, 0.0149], ["N", 0.6673, 0.1643, 0.0132], ["N", 0.8335, 0.4953, 0.0133], ["N", 0.9978, 0.8296, 0.0139], ["N", 0.9999, 0.3323, 0.0145], ["Ga", 0.1642, 0.6668, 0.0557], ["Ga", 0.3328, 0.9996, 0.0545], ["Ga", 0.1672, 0.1655, 0.0557], ["Ga", 0.334, 0.4989, 0.0568], ["Ga", 0.502, 0.8354, 0.0559], ["Ga", 0.4998, 0.3325, 0.0552], ["Ga", 0.667, 0.6664, 0.0549], ["Ga", 0.8331, 0.0003, 0.0561], ["Ga", 0.6669, 0.1668, 0.055], ["Ga", 0.833, 0.499, 0.0549], ["Ga", 0.9996, 0.8324, 0.0554], ["Ga", 0.9993, 0.3334, 0.0557], ["N", 0.0, 0.5, 0.0694], ["N", 0.1667, 0.8333, 0.0694], ["N", 0.0, 0.0, 0.0694], ["N", 0.1667, 0.3333, 0.0694], ["N", 0.3333, 0.6667, 0.0694], ["N", 0.3333, 0.1667, 0.0694], ["N", 0.5, 0.5, 0.0694], ["N", 0.6667, 0.8333, 0.0694], ["N", 0.5, 0.0, 0.0694], ["N", 0.6667, 0.3333, 0.0694], ["N", 0.8333, 0.6667, 0.0694], ["N", 0.8333, 0.1667, 0.0694], ["Ga", 0.0, 0.5, 0.1114], ["Ga", 0.1667, 0.8333, 0.1114], ["Ga", 0.0, 0.0, 0.1114], ["Ga", 0.1667, 0.3333, 0.1114], ["Ga", 0.3333, 0.6667, 0.1114], ["Ga", 0.3333, 0.1667, 0.1114], ["Ga", 0.5, 0.5, 0.1114], ["Ga", 0.6667, 0.8333, 0.1114], ["Ga", 0.5, 0.0, 0.1114], ["Ga", 0.6667, 0.3333, 0.1114], ["Ga", 0.8333, 0.6667, 0.1114], ["Ga", 0.8333, 0.1667, 0.1114], ["N", 0.1667, 0.6667, 0.1251], ["N", 0.3333, 1.0, 0.1251], ["N", 0.1667, 0.1667, 0.1251], ["N", 0.3333, 0.5, 0.1251], ["N", 0.5, 0.8333, 0.1251], ["N", 0.5, 0.3333, 0.1251], ["N", 0.6667, 0.6667, 0.1251], ["N", 0.8333, 1.0, 0.1251], ["N", 0.6667, 0.1667, 0.1251], ["N", 0.8333, 0.5, 0.1251], ["N", 0.0, 0.8333, 0.1251], ["N", 1.0, 0.3333, 0.1251], ["Ga", 0.1667, 0.6667, 0.167], ["Ga", 0.3333, 1.0, 0.167], ["Ga", 0.1667, 0.1667, 0.167], ["Ga", 0.3333, 0.5, 0.167], ["Ga", 0.5, 0.8333, 0.167], ["Ga", 0.5, 0.3333, 0.167], ["Ga", 0.6667, 0.6667, 0.167], ["Ga", 0.8333, 1.0, 0.167], ["Ga", 0.6667, 0.1667, 0.167], ["Ga", 0.8333, 0.5, 0.167], ["Ga", 0.0, 0.8333, 0.167], ["Ga", 1.0, 0.3333, 0.167], ["N", 0.0, 0.5, 0.1808], ["N", 0.1667, 0.8333, 0.1808], ["N", 0.0, 0.0, 0.1808], ["N", 0.1667, 0.3333, 0.1808], ["N", 0.3333, 0.6667, 0.1808], ["N", 0.3333, 0.1667, 0.1808], ["N", 0.5, 0.5, 0.1808], ["N", 0.6667, 0.8333, 0.1808], ["N", 0.5, 0.0, 0.1808], ["N", 0.6667, 0.3333, 0.1808], ["N", 0.8333, 0.6667, 0.1808], ["N", 0.8333, 0.1667, 0.1808], ["Ga", 0.0, 0.5, 0.2227], ["Ga", 0.1667, 0.8333, 0.2227], ["Ga", 0.0, 0.0, 0.2227], ["Ga", 0.1667, 0.3333, 0.2227], ["Ga", 0.3333, 0.6667, 0.2227], ["Ga", 0.3333, 0.1667, 0.2227], ["Ga", 0.5, 0.5, 0.2227], ["Ga", 0.6667, 0.8333, 0.2227], ["Ga", 0.5, 0.0, 0.2227], ["Ga", 0.6667, 0.3333, 0.2227], ["Ga", 0.8333, 0.6667, 0.2227], ["Ga", 0.8333, 0.1667, 0.2227], ["N", 0.1667, 0.6667, 0.2364], ["N", 0.3333, 1.0, 0.2364], ["N", 0.1667, 0.1667, 0.2364], ["N", 0.3333, 0.5, 0.2364], ["N", 0.5, 0.8333, 0.2364], ["N", 0.5, 0.3333, 0.2364], ["N", 0.6667, 0.6667, 0.2364], ["N", 0.8333, 1.0, 0.2364], ["N", 0.6667, 0.1667, 0.2364], ["N", 0.8333, 0.5, 0.2364], ["N", 0.0, 0.8333, 0.2364], ["N", 1.0, 0.3333, 0.2364], ["H", 0.3333, 1.0, 0.2583], ["H", 0.1667, 0.1667, 0.2583], ["H", 0.3333, 0.5, 0.2583], ["H", 0.5, 0.8333, 0.2583], ["H", 0.6667, 0.6667, 0.2583], ["H", 0.6667, 0.1667, 0.2583], ["H", 0.8333, 0.5, 0.2583], ["H", 0.0, 0.8333, 0.2583], ["H", 1.0, 0.3333, 0.2583], ["O", 0.4908, 0.9758, 0.6397], ["O", 0.5118, 0.5279, 0.6393], ["O", 0.274, 0.0315, 0.7957], ["Lu", 0.9855, 0.3326, 0.6689], ["O", 0.7329, 0.8794, 0.858], ["Ti", 0.4028, 0.9986, 0.8268], ["O", 0.8266, 0.6345, 0.9606], ["O", 0.1498, 0.1874, 0.9197], ["Lu", 0.4949, 0.1378, 0.9343], ["O", 0.1797, 0.0289, 0.7095], ["O", 0.4732, 0.4795, 0.9607], ["O", 0.2901, 0.8214, 0.7427], ["Lu", 0.9813, 0.6324, 0.9322], ["O", 0.6964, 0.5479, 0.8045], ["Lu", 0.5142, 0.367, 0.6639], ["O", 0.5601, 0.7782, 0.805], ["Lu", 0.3042, 0.2437, 0.73], ["O", 0.8697, 0.1667, 0.9612], ["Ti", 0.5195, 0.6979, 0.7242], ["O", 0.1201, 0.2136, 0.748], ["Ti", 0.7651, 0.3918, 0.7149], ["O", 0.1863, 0.766, 0.693], ["O", 0.9529, 0.4301, 0.9017], ["O", 0.8169, 0.1796, 0.6424], ["O", 0.7713, 0.357, 0.8486], ["O", 0.0147, 0.4919, 0.9593], ["O", 0.5602, 0.9992, 0.8435], ["Lu", 0.5766, 0.3518, 0.8637], ["O", 0.6362, 0.2401, 0.8964], ["O", 0.5036, 0.9975, 0.9599], ["O", 0.2699, 0.4591, 0.9142], ["O", 0.5893, 0.8489, 0.7462], ["O", 0.6785, 0.8328, 0.6414], ["O", 0.8163, 0.2706, 0.699], ["Ti", 0.7168, 0.7276, 0.6639], ["Lu", 0.7398, 0.8426, 0.7776], ["Lu", 0.2045, 0.6192, 0.8413], ["O", 0.9998, 0.5878, 0.8069], ["O", 0.8189, 0.0429, 0.8002], ["O", 0.2207, 0.5642, 0.7937], ["Lu", 0.9976, 0.6743, 0.6647], ["O", 0.6856, 0.8641, 0.9606], ["Ti", 0.8753, 0.0477, 0.8771], ["O", 0.8475, 0.8327, 0.6892], ["O", 0.9447, 0.7627, 0.8449], ["O", 0.4312, 0.9944, 0.6899], ["Lu", 0.3566, 0.5425, 0.6683], ["Ti", 0.5638, 0.8302, 0.8418], ["O", 0.3282, 0.1623, 0.9584], ["Lu", 0.6374, 0.1515, 0.6681], ["Ti", 0.4378, 0.1473, 0.78], ["Ti", 0.9801, 0.159, 0.7767], ["O", 0.9266, 0.8135, 0.7914], ["O", 0.5226, 0.2034, 0.8206], ["Lu", 0.7355, 0.1802, 0.8177], ["Lu", 0.1405, 0.9992, 0.9361], ["O", 0.9372, 0.3039, 0.7848], ["O", 0.5108, 0.0284, 0.7866], ["Lu", 0.6422, 0.4826, 0.9382], ["Ti", 0.1728, 0.1917, 0.6589], ["O", 0.8589, 0.5507, 0.6969], ["Lu", 0.98, 0.0134, 0.7127], ["Ti", 0.0517, 0.4972, 0.7795], ["O", 0.0327, 0.8293, 0.9031], ["Ti", 0.1918, 0.8732, 0.8835], ["Ti", 0.3062, 0.3397, 0.9352], ["Ti", 0.8823, 0.6587, 0.8126], ["O", 0.3384, 0.2024, 0.6411], ["O", 0.5935, 0.3015, 0.6987], ["O", 0.8467, 0.1737, 0.8545], ["O", 0.7334, 0.4218, 0.7538], ["O", 0.1103, 0.1719, 0.806], ["O", 0.5662, 0.6182, 0.6907], ["O", 0.2494, 0.9771, 0.8488], ["O", 0.3113, 0.9971, 0.9085], ["O", 0.642, 0.318, 0.9598], ["O", 0.1732, 0.3444, 0.6406], ["Lu", 0.0843, 0.9695, 0.8212], ["O", 0.4506, 0.3303, 0.7687], ["O", 0.1849, 0.3449, 0.9642], ["O", 0.3958, 0.1085, 0.7411], ["O", 0.3365, 0.6851, 0.6399], ["O", 0.1644, 0.5005, 0.6917], ["O", 0.6264, 0.6322, 0.7505], ["O", 0.1785, 0.4163, 0.8523], ["O", 0.1943, 0.83, 0.6407], ["O", 0.0657, 0.5475, 0.7425], ["O", 0.0422, 0.1825, 0.6856], ["O", 0.1827, 0.7108, 0.8789], ["Ti", 0.8315, 0.9978, 0.943], ["O", 0.3511, 0.6064, 0.7417], ["Lu", 0.3955, 0.4939, 0.8773], ["Ti", 0.1698, 0.2571, 0.8423], ["O", 0.6098, 0.5622, 0.8652], ["O", 0.0523, 0.0371, 0.6399], ["O", 0.3439, 0.3044, 0.8511], ["O", 0.9718, 0.9843, 0.9623], ["O", 0.8833, 0.0034, 0.7513], ["Ti", 0.2984, 0.9516, 0.7171], ["Lu", 0.8082, 0.7297, 0.8815], ["Lu", 0.0364, 0.3392, 0.9331], ["O", 0.46, 0.3665, 0.9078], ["O", 0.3295, 0.3336, 0.688], ["O", 0.1298, 0.8183, 0.959], ["O", 0.9973, 0.5081, 0.6422], ["O", 0.4153, 0.6843, 0.8584], ["O", 0.3241, 0.8134, 0.8176], ["Lu", 0.4017, 0.7845, 0.7765], ["O", 0.8419, 0.9148, 0.9072], ["O", 0.0434, 0.0801, 0.8592], ["Ti", 0.6244, 0.4856, 0.7687], ["O", 0.4087, 0.7344, 0.6942], ["Ti", 0.345, 0.8359, 0.6614], ["Ti", 0.8126, 0.2909, 0.8826], ["Ti", 0.2208, 0.6404, 0.7177], ["O", 0.7944, 0.5655, 0.9051], ["O", 0.8614, 0.1523, 0.9069], ["O", 0.8235, 0.6696, 0.6412], ["O", 0.6361, 0.3015, 0.6402]]}, "definitions": "The barrier for holes is the channel's valence edge less the insulator's, and that for electrons is the insulator's conduction edge less the channel's. By our own rule, the glass's valence edge passes over one filled level for every 20 anions, which in oxides usually puts it 0.2 to 0.7 eV under the highest, and with nitrogen can put it further. Its conduction edge passes over up to as many empty levels that are spread over fewer than ten atoms.", "run_times": ["r²SCAN and HSE06 on the channel's crystal (4 atoms): 11 s on 16 vCPUs (Intel Xeon).", "melt, quench and vibrations of the glass with PET-MAD, 6 runs (99 atoms): 844 to 4,492 s each on 4 vCPUs (AMD EPYC, Intel Xeon).", "r²SCAN relaxation of the glass in the DFT code, 6 runs (99 atoms): 146 to 550 s each on 16 vCPUs (AMD EPYC, Intel Xeon).", "levels of the glass in the DFT code, once with HSE06 and twice with dielectric-dependent PBE0, 6 runs (99 atoms): 419 to 1,345 s each on 16 vCPUs (AMD EPYC, Intel Xeon).", "melt and quench of the insulator on the channel with PET-MAD, 10 runs (287 atoms): 708 to 1,619 s each on 16 vCPUs (AMD EPYC, Intel Xeon).", "r²SCAN relaxation of the stack in the DFT code, 10 runs (377 atoms): 442 to 750 s each on 16 vCPUs (AMD EPYC, Intel Xeon)."]}